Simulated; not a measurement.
{"formula": "BaLa2In2O7", "space_group": "P4_2/mnm", "property": "elastic stiffness", "method": {"name": "r²SCAN, from the stresses under strains of about 1% with the atoms relaxed, at 0 K", "program": "dft", "known_error": "In our tests of r²SCAN on semiconductors and insulators without moments, the bulk modulus was typically 6% from the measured one (167 crystals), and the shear modulus 4%, mostly too high (57)."}, "notes": ["The constants are the independent ones, in Voigt's notation, with x along a and y in the plane of a and b.", "The first three moduli are a polycrystal's, as Hill's means of Reuss's and Voigt's bounds, and they give the sound speeds and the Debye temperature. The hydrostatic bulk modulus is a single crystal's, in the limit of zero pressure. The minimum conductivity is Cahill's estimate of what vibrations alone would carry in the same solid fully disordered, at high temperature, and isn't the crystal's.", "An elastically stable crystal can still have unstable vibrations.", "The remaining notes are on the crystal's structure and ground state.", "The gap in r²SCAN is typically 20 to 30% too narrow, by our tests."], "structure": {"cell": {"a": 5.942, "c": 20.798}, "sites": [["Ba", "4f", 0.2421, 0.2421, 0], ["La", "8j", 0.2257, 0.2257, 0.1846], ["In", "8j", 0.2424, 0.2424, 0.3989], ["O", "4e", 0, 0, 0.0914], ["O", "4e", 0, 0, 0.3679], ["O", "4g", 0.2969, 0.7031, 0], ["O", "8h", 0, 0.5, 0.1131], ["O", "8j", 0.3136, 0.3136, 0.29]], "relaxed_in": "r²SCAN", "starting_structure": "a measured one from the Crystallography Open Database"}, "values": {"bulk_modulus_GPa": 135, "shear_modulus_GPa": 56.2, "young_modulus_GPa": 148, "poisson_ratio": 0.32, "elastically_stable": true, "elastic_constants_GPa": {"C11": 203, "C12": 102, "C13": 103, "C33": 195, "C44": 62.1, "C66": 61.6}, "density_g_per_cm3": 6.85, "hydrostatic_bulk_modulus_GPa": 135, "bulk_modulus_bounds_GPa": [135, 135], "shear_modulus_bounds_GPa": [55.7, 56.6], "universal_anisotropy_index": 0.07, "bulk_over_shear_modulus": 2.41, "young_moduli_along_x_y_z_GPa": [133, 133, 125], "linear_compressibilities_along_x_y_z_per_TPa": [2.4, 2.4, 2.59], "longitudinal_sound_speed_km_per_s": 5.54, "transverse_sound_speed_km_per_s": 2.86, "mean_sound_speed_km_per_s": 3.21, "debye_temperature_K": 385, "minimum_lattice_thermal_conductivity_W_per_m_K": 1.0}, "ground_state": {"method": "r²SCAN", "program": "dft", "energy_above_hull_meV_per_atom": 0, "magnetic_order": "none"}, "run_times": {"this_property": ["r²SCAN relaxation in a fixed cell for the elastic constants, 5 runs (48 atoms, 32 k-points): from 23 s (2 steps) to 70 s (6 steps) on 16 vCPUs (AMD EPYC), summing to 4.2 min."]}}